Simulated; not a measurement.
{"title": "Ligand's removal by adsorbed hydrogen, on bare Co(0001): first MeOH dissociates at a bond to H; and in this step the two parts join again and leave", "sort": "ligand's removal by adsorbed hydrogen", "process": "Steps of this sort occur in the reducing step of a metal's deposition. These molecules and this surface are one of many combinations that were calculated for comparison, and need not be a working process.", "equation": "OMe* + H* → MeOH", "notation": "A star marks what is bound to the surface.", "surface": "bare Co(0001), carrying the product of MeOH → OMe* + H*", "molecules": ["MeOH, methanol"], "series": [{"series": "on several surfaces: first MeOH dissociates at a bond to H; and in this step the two parts join again and leave", "what_changes": "the surface", "here": "bare Co(0001)"}, {"series": "on bare Co(0001): first HL dissociates at a bond to H; and in this step the two parts join again and leave", "what_changes": "the ligand L", "here": "OMe"}], "method": {"slab": "The slab was cut from the bulk crystal, with 4 atomic layers. The lowest 2 are held at the bulk's places. The cell has r²SCAN+rVV10's own lattice constants. For this record DFT relaxed all but the 32 held atoms of the slab's 70 (Co₆₄CH₄O), in a periodic cell of 9.85 by 9.85 Å at 120° (0.84 nm²) that is 22.5 Å high.", "dft": "Plane-wave PAW DFT in our DFT code, with a cutoff of 540 eV (around which the plane waves fade out), a 3×3 mesh of k-points shifted from Γ by 0.5 and 0.5 of a step, Gaussian smearing of 0.2 eV and a dipole correction. Each gas is one molecule in a box, at the same cutoff. Structures were converged on r²SCAN+rVV10's own forces, to 0.03 eV/Å unless a doubt says otherwise, by our optimiser, in which a learned potential only chooses the next point. Each energy is then a single point with a search for lower electronic states, magnetic ones included. That search keeps the metal's magnetic order.", "search": "Paths were searched with the potential PET-MAD (PET-MAD-S 1.6, learned from r²SCAN without spin), with D3(BJ) added. From 1 choice of reacting atoms it relaxed 210 poses with the bonds half made, tried to climb from 22 of them to saddles, and drove the bonds from 20 other starts, and found 42 paths, repeats included. A second learned potential made 142 further searches for saddles. The path that is given began as the second potential's proposal. 6 of the lowest paths were then tried in DFT. The record gives one that runs downhill from the gas if there is one, and otherwise the lowest, preferring those without side reactions. Each saddle has a negative curvature in DFT, and was followed down on both sides. A lower path, or another reaction altogether, may exist.", "zero_point_terms": "They are harmonic, from the vibrations of 11 atoms at and around the reacting bonds, with all the others held. Each is for r²SCAN+rVV10's own states, and needn't suit a method whose value is between others."}, "known_errors": ["Too few measurements were found to check this sort of step. Against the barrier to H₂'s desorption from Cu(111), derived from experiments, r²SCAN+rVV10 was 0.10 eV too high (11% of its size). On the same structures the error was 0.01 eV (1%) in rev-vdW-DF2, 0.01 eV (1%) in RPBE.", "In 97 random steps of this kind, searched with one potential, a second search with twice the tries found a path more than 0.1 eV lower, or one with no barrier, in 16, where barriers averaged 0.9 eV. Three slower ones hadn't ended, and neither search can find a mechanism that wasn't among its routes.", "On our structures, mostly of non-metals, VASP's single points repeated 133 of r²SCAN+rVV10's barriers to 0.008 eV on average (1% of their mean size), and 159 reaction energies to 0.012 eV (1%). A finer k-mesh moved such values by under 0.01 eV on average (under 1%), and by 0.17 eV at most.", "Energies are electronic ones, extrapolated to no smearing, with no zero-point, thermal or entropy terms and no spin–orbit coupling. They hold for this slab and coverage, and the slab's size wasn't varied for this case."], "reacting_bonds": {"site_and_mechanism": "from neighbouring sites", "bonds_to_form": ["H70–O66"], "bonds_free_to_break_or_stay": ["H70–Co52", "H70–Co63", "H70–Co64", "O66–Co52", "O66–Co53", "O66–Co56"]}, "outcome": "One saddle was found on the path. The path's largest rise is from the path's start to the products apart.", "values": [{"quantity": "barrier", "definition": "The energy of the saddle less that of the path's start.", "eV": {"r²SCAN+rVV10": 1.63, "rev-vdW-DF2": 1.54, "RPBE": 1.43}, "agreement": "The slab's 2 methods with dispersion span 0.09 eV, or 6% of r²SCAN+rVV10's value.", "zero_point_term_to_add_eV": {"r²SCAN+rVV10": -0.09}}, {"quantity": "reverse barrier", "definition": "The energy of the saddle less that of the path's end.", "eV": {"r²SCAN+rVV10": 0.62, "rev-vdW-DF2": 0.79, "RPBE": 0.95}, "agreement": "The slab's 2 methods with dispersion span 0.17 eV, or 27% of r²SCAN+rVV10's value.", "zero_point_term_to_add_eV": {"r²SCAN+rVV10": -0.2}}, {"quantity": "largest rise", "definition": "Each method's own largest rise from one state to a later one, between the reactants and the products, among the states that it calculated. In r²SCAN+rVV10 it's from the path's start to the products apart.", "eV": {"r²SCAN+rVV10": 1.7, "rev-vdW-DF2": 1.54, "RPBE": 1.43}, "agreement": "The slab's 2 methods with dispersion span 0.16 eV, or 9% of r²SCAN+rVV10's value.", "zero_point_term_to_add_eV": {"r²SCAN+rVV10": 0.06}}, {"quantity": "reaction energy", "definition": "The energy of the products apart less that of the surface before the step. It's negative where the step releases energy. The surface after was relaxed from this path's end, and may not be in its lowest form.", "eV": {"r²SCAN+rVV10": 1.67, "rev-vdW-DF2": 1.31, "RPBE": 0.46}, "zero_point_term_to_add_eV": {"r²SCAN+rVV10": 0.07}}, {"quantity": "reaction energy before anything leaves", "definition": "The energy of the path's end less that of the surface before the step.", "eV": {"r²SCAN+rVV10": 0.97, "rev-vdW-DF2": 0.75, "RPBE": 0.47}, "zero_point_term_to_add_eV": {"r²SCAN+rVV10": 0.12}}, {"quantity": "desorption energy of what leaves", "definition": "The energy of the products apart less that of the path's end. It includes the surface's relaxation afterwards, and no barrier to it was searched for.", "eV": {"r²SCAN+rVV10": 0.69, "rev-vdW-DF2": 0.56, "RPBE": -0.02}, "zero_point_term_to_add_eV": {"r²SCAN+rVV10": -0.05}}], "rate_constants": {"about": "log₁₀ of rates in s⁻¹ over one saddle at one site, by harmonic transition-state theory. Each takes its method's energies, and r²SCAN+rVV10's quantum vibrations of the atoms that the zero-point terms cover, with those under 50 cm⁻¹ raised to that. The spread is that of the methods with dispersion. It isn't the whole error, since tunnelling, other paths, anharmonic motion and the other atoms' entropy are left out. None is given where a barrier is too low for the theory, or from a molecule that the method binds by under 3kT. They haven't been checked against measurements, and aren't rates of growth or etching.", "tables": [{"of": "From the path's start over the saddle.", "rates": [{"celsius": 100, "log10_per_second": {"r²SCAN+rVV10": -7.4, "rev-vdW-DF2": -5.2, "RPBE": -3.6}, "spread_in_decades": 2.2}, {"celsius": 200, "log10_per_second": {"r²SCAN+rVV10": -2.9, "rev-vdW-DF2": -1.1, "RPBE": 0.1}, "spread_in_decades": 1.8}, {"celsius": 300, "log10_per_second": {"r²SCAN+rVV10": 0.1, "rev-vdW-DF2": 1.6, "RPBE": 2.6}, "spread_in_decades": 1.5}, {"celsius": 400, "log10_per_second": {"r²SCAN+rVV10": 2.2, "rev-vdW-DF2": 3.4, "RPBE": 4.3}, "spread_in_decades": 1.2}]}, {"of": "Backwards from the path's end over the saddle. The molecule can desorb instead, so this doesn't rank gases by how readily they react.", "rates": [{"celsius": 100, "log10_per_second": {"r²SCAN+rVV10": 6.8, "rev-vdW-DF2": 4.5, "RPBE": null}, "spread_in_decades": 2.3}, {"celsius": 200, "log10_per_second": {"r²SCAN+rVV10": 8.1, "rev-vdW-DF2": 6.3, "RPBE": null}, "spread_in_decades": 1.8}, {"celsius": 300, "log10_per_second": {"r²SCAN+rVV10": 8.9, "rev-vdW-DF2": 7.4, "RPBE": null}, "spread_in_decades": 1.5}, {"celsius": 400, "log10_per_second": {"r²SCAN+rVV10": 9.5, "rev-vdW-DF2": 8.2, "RPBE": null}, "spread_in_decades": 1.3}]}]}, "notes": ["A separate search over sites and conformers found no product of this equation alone that lies more than 0.05 eV below this path's."], "states": {"about": "All of these are r²SCAN+rVV10's, unless a key names another method. An atom's number is its place in the cell, and a bonded neighbour is any atom within about 1.3 times the sum of the covalent radii, which at a saddle can be a mere contact. Energies count from the surface before the step, with any arriving gas far away. An imaginary wavenumber is from DFT's curvature along a direction that the optimiser's model gave, so its size is a lower limit. Stiff vibrations are the harmonic ones above 1300 cm⁻¹, of the atoms around the reacting bonds alone. Atoms' moments are Hirshfeld's. Where a molecule has no bound empty level, its LUMO is a state of its box. A d band's centre is taken from 10 eV below the Fermi level to 5 eV above. The dipole is the whole cell's, and is positive where its positive end is on top.", "in_order": [{"state": "the surface before the step", "is": "a minimum", "energy_eV": 0.0, "lengths_Å": {"H70–O66": 2.99, "H70–Co52": 1.74, "H70–Co63": 1.74, "H70–Co64": 1.74, "O66–Co52": 1.99, "O66–Co53": 1.97, "O66–Co56": 1.97}, "stiff_vibrations_per_cm": [1457, 1480, 1481, 3005, 3088, 3090], "bonded_neighbours_Å": {"Co52": "H70 1.74, O66 1.99, 9 Co at 2.42 to 2.56", "Co53": "O66 1.97, 9 Co at 2.42 to 2.56", "Co56": "O66 1.97, 9 Co at 2.42 to 2.56", "Co63": "H70 1.74, 9 Co at 2.41 to 2.48", "Co64": "H70 1.74, 9 Co at 2.41 to 2.48", "O66": "C65 1.43, Co56 1.97, Co53 1.97, Co52 1.99", "H70": "Co63 1.74, Co64 1.74, Co52 1.74"}, "bader_charges_e": {"Co52": 0.28, "Co53": 0.19, "Co56": 0.2, "Co63": 0.06, "Co64": 0.06, "O66": -1.18, "H70": -0.35}, "moments_muB": {"cell": 115.03, "Co52": 1.79, "Co53": 1.84, "Co56": 1.85, "Co63": 1.73, "Co64": 1.74, "O66": 0.12, "H70": -0.01}, "work_function_eV": 4.46, "d_band_centres_from_the_fermi_level_eV": {"Co52": -1.82, "Co53": -1.8, "Co56": -1.8, "Co63": -1.81, "Co64": -1.81}, "cell's_moment_by_method_muB": {"r²SCAN+rVV10": 115.0, "rev-vdW-DF2": 106.5, "RPBE": 107.5}, "dipole_e_Å": 0.32}, {"state": "the path's start", "is": "a minimum", "energy_eV": -0.03, "lengths_Å": {"H70–O66": 2.7, "H70–Co52": 3.15, "H70–Co63": 3.93, "H70–Co64": 5.23, "O66–Co52": 1.97, "O66–Co53": 1.95, "O66–Co56": 2.01}, "stiff_vibrations_per_cm": [1456, 1480, 1481, 3003, 3086, 3089], "bonded_neighbours_Å": {"Co52": "O66 1.97, 9 Co at 2.41 to 2.58", "Co53": "O66 1.95, 9 Co at 2.42 to 2.57", "Co56": "H70 1.79, O66 2.01, 9 Co at 2.43 to 2.58", "Co63": "9 Co at 2.37 to 2.47", "Co64": "9 Co at 2.39 to 2.47", "O66": "C65 1.43, Co53 1.95, Co52 1.97, Co56 2.01", "H70": "Co55 1.71, Co51 1.77, Co56 1.79"}, "bader_charges_e": {"Co52": 0.2, "Co53": 0.2, "Co56": 0.29, "Co63": -0.03, "Co64": -0.03, "O66": -1.18, "H70": -0.37}, "moments_muB": {"cell": 115.21, "Co52": 1.85, "Co53": 1.85, "Co56": 1.85, "Co63": 1.81, "Co64": 1.81, "O66": 0.12, "H70": 0.0}, "work_function_eV": 4.48, "dipole_e_Å": 0.32, "other_bonds_since_the_reactants": "Co51–H70, Co55–H70 and Co56–H70 formed"}, {"state": "the saddle", "is": "a saddle", "energy_eV": 1.59, "lengths_Å": {"H70–O66": 1.22, "H70–Co52": 1.89, "H70–Co63": 3.21, "H70–Co64": 3.97, "O66–Co52": 2.17, "O66–Co53": 2.15, "O66–Co56": 2.17}, "angles_deg": {"Co52–H70–O66": 85, "Co63–H70–O66": 126, "Co64–H70–O66": 88, "Co52–O66–H70": 60, "Co53–O66–H70": 118, "Co56–O66–H70": 60}, "imaginary_wavenumber_per_cm": 1157, "stiff_vibrations_per_cm": [1342, 1455, 1474, 1487, 3026, 3115, 3121], "bonded_neighbours_Å": {"Co52": "O66 2.17, 9 Co at 2.38 to 2.65", "Co53": "O66 2.15, 9 Co at 2.44 to 2.54", "Co56": "O66 2.17, 9 Co at 2.38 to 2.65", "Co63": "9 Co at 2.39 to 2.47", "Co64": "9 Co at 2.38 to 2.47", "O66": "H70 1.22, C65 1.44, Co53 2.15, Co52 2.17, Co56 2.17", "H70": "O66 1.22"}, "bader_charges_e": {"Co52": 0.11, "Co53": 0.14, "Co56": 0.11, "Co63": -0.02, "Co64": -0.03, "O66": -1.14, "H70": 0.22}, "moments_muB": {"cell": 114.9, "Co52": 1.8, "Co53": 1.85, "Co56": 1.8, "Co63": 1.81, "Co64": 1.81, "O66": 0.04, "H70": -0.03}, "work_function_eV": 4.25, "dipole_e_Å": 0.42}, {"state": "the path's end", "is": "a minimum", "energy_eV": 0.97, "lengths_Å": {"H70–O66": 0.97, "H70–Co52": 3.58, "H70–Co63": 4.49, "H70–Co64": 5.5, "O66–Co52": 3.32, "O66–Co53": 3.4, "O66–Co56": 2.14}, "stiff_vibrations_per_cm": [1346, 1459, 1479, 1489, 3004, 3085, 3119, 3719], "bonded_neighbours_Å": {"Co52": "9 Co at 2.38 to 2.49", "Co53": "9 Co at 2.37 to 2.49", "Co56": "O66 2.14, 9 Co at 2.48 to 2.49", "Co63": "9 Co at 2.39 to 2.46", "Co64": "9 Co at 2.39 to 2.46", "O66": "H70 0.97, C65 1.44, Co56 2.14", "H70": "O66 0.97"}, "bader_charges_e": {"Co52": -0.01, "Co53": -0.02, "Co56": 0.17, "Co63": -0.03, "Co64": -0.03, "O66": -1.14, "H70": 0.58}, "moments_muB": {"cell": 114.61, "Co52": 1.81, "Co53": 1.81, "Co56": 1.81, "Co63": 1.8, "Co64": 1.8, "O66": 0.01, "H70": -0.01}, "work_function_eV": 4.15, "dipole_e_Å": 0.47}, {"state": "the surface after the step", "is": "a minimum", "bonded_neighbours_Å": {"Co52": "9 Co at 2.39 to 2.46", "Co53": "9 Co at 2.39 to 2.46", "Co56": "9 Co at 2.39 to 2.46", "Co63": "9 Co at 2.39 to 2.46", "Co64": "9 Co at 2.39 to 2.46"}, "bader_charges_e": {"Co52": -0.02, "Co53": -0.02, "Co56": -0.02, "Co63": -0.02, "Co64": -0.02}, "moments_muB": {"cell": 114.56, "Co52": 1.8, "Co53": 1.8, "Co56": 1.8, "Co63": 1.8, "Co64": 1.8}, "work_function_eV": 5.11, "cell's_moment_by_method_muB": {"r²SCAN+rVV10": 114.6, "rev-vdW-DF2": 106.6, "RPBE": 107.5}, "dipole_e_Å": 0.02}, {"state": "the leaving gas", "is": "a molecule of CH₄O", "lengths_Å": {"H70–O66": 0.96}, "stiff_vibrations_per_cm": [1377, 1475, 1495, 1509, 2990, 3037, 3114, 3835], "bonded_neighbours_Å": {"O66": "H70 0.96, C65 1.42", "H70": "O66 0.96"}, "bader_charges_e": {"O66": -1.11, "H70": 0.56}, "homo_lumo_gap_eV": {"r²SCAN+rVV10": 6.42}}]}, "structures": {"about": "Positions in Å of the reacting groups and the atoms that hold them, with the vacuum along +z. The slab is periodic in its plane, so two bonded atoms may be printed a cell apart. The minima and saddles are r²SCAN+rVV10's.", "the path's start": "Co51 -1.24 4.94 12.02; Co52 -2.53 7.10 12.07; Co53 -1.23 9.31 12.06; Co55 1.24 4.97 12.01; Co56 0.05 7.09 12.13; Co63 -3.69 4.98 11.97; Co64 -4.93 7.11 11.97; C65 -1.31 7.88 14.81; O66 -1.29 7.88 13.39; H67 -1.28 6.84 15.17; H68 -0.44 8.42 15.18; H69 -2.22 8.36 15.17; H70 0.04 5.56 13.07", "the saddle": "Co51 -1.23 4.98 12.03; Co52 -2.56 7.10 12.03; Co53 -1.24 9.26 12.09; Co55 1.24 4.97 11.98; Co56 0.09 7.09 12.03; Co63 -3.71 4.97 11.98; Co64 -4.94 7.11 11.97; C65 -1.23 7.92 15.05; O66 -1.24 7.74 13.61; H67 -1.24 6.93 15.52; H68 -0.33 8.46 15.32; H69 -2.12 8.48 15.33; H70 -1.23 6.57 13.26", "the path's end": "Co51 -1.24 4.96 11.96; Co52 -2.48 7.11 11.98; Co53 -1.24 9.26 11.97; Co55 1.23 4.96 11.97; Co56 0.00 7.11 12.14; Co63 -3.70 4.98 11.99; Co64 -4.93 7.11 11.99; C65 0.94 7.64 15.09; O66 -0.08 7.04 14.27; H67 0.70 7.50 16.14; H68 1.93 7.23 14.85; H69 0.94 8.71 14.85; H70 -0.13 6.10 14.47"}, "run_times": ["search for the lowest product with the learned potential PET-MAD and D3(BJ), 2 runs (70 atoms): 94 to 446 s each on 16 vCPUs (AMD EPYC, Intel Xeon).", "first guesses at the step's saddles with the learned potential PET-MAD and D3(BJ), 2 runs (70 atoms): 300 to 437 s each on 16 vCPUs (AMD EPYC, Intel Xeon).", "relaxations with a learned potential, and not DFT, 2 runs (64 to 70 atoms): 5 to 39 s each on one shared H100.", "checks of the proposed structures with the learned potential PET-MAD and D3(BJ), 3 runs (70 atoms): 14 to 193 s each on 8 vCPUs (AMD EPYC, Intel Xeon).", "r²SCAN+rVV10 relaxation in our DFT code, with the learned potential PET-OMat choosing the steps, 4 runs (64 atoms): 371 to 1,055 s each on 16 vCPUs (AMD EPYC, Intel Xeon).", "r²SCAN+rVV10 single point in our DFT code, with a search for lower electronic states, 12 runs (64 to 70 atoms): 310 to 1,941 s each on 16 vCPUs (AMD EPYC, Intel Xeon).", "r²SCAN+rVV10 relaxation of a molecule in our DFT code, with the learned potential PET-MAD choosing the steps, 2 runs (6 atoms): 16 to 41 s each on 8 vCPUs (AMD EPYC, Intel Xeon).", "r²SCAN+rVV10 single point of a molecule in our DFT code, with a search for lower electronic states, 2 runs (6 atoms): 18 to 39 s each on 8 vCPUs (AMD EPYC, Intel Xeon).", "r²SCAN+rVV10 relaxation in our DFT code, with the learned potential PET-MAD choosing the steps, 5 runs (70 atoms): 419 to 1,461 s each on 16 vCPUs (AMD EPYC, Intel Xeon).", "search for the step's paths with the learned potential PET-MAD and D3(BJ) (70 atoms): 1,593 s on 16 vCPUs (AMD EPYC).", "searches for saddles and their ends with a learned potential, and not DFT, 3 runs (70 atoms): 16 to 89 s each on one shared H100.", "turning groups about their bonds, with no energies: 3 s on 4 vCPUs (AMD EPYC).", "r²SCAN+rVV10 search for saddles and their ends in our DFT code, with the learned potential PET-MAD choosing the steps (70 atoms): 8,614 s on 16 vCPUs (Intel Xeon).", "rev-vdW-DF2 single point of a molecule in our DFT code, with a search for lower electronic states (6 atoms): 23 s on 8 vCPUs (Intel Xeon).", "RPBE single point of a molecule in our DFT code, with a search for lower electronic states (6 atoms): 15 s on 8 vCPUs (Intel Xeon).", "rev-vdW-DF2 single point in our DFT code, with a search for lower electronic states (70 atoms): 204 s on 16 vCPUs (AMD EPYC).", "RPBE single point in our DFT code, with a search for lower electronic states (70 atoms): 470 s on 16 vCPUs (Intel Xeon).", "rev-vdW-DF2 single points on 4 structures in our DFT code, with a search for lower electronic states (70 atoms): 704 s on 16 vCPUs (AMD EPYC).", "RPBE single points on 4 structures in our DFT code, with a search for lower electronic states (70 atoms): 631 s on 16 vCPUs (AMD EPYC).", "r²SCAN+rVV10 force constants by finite differences in our DFT code, 5 runs (64 to 70 atoms): 1,239 to 5,496 s each on 16 vCPUs (AMD EPYC, Intel Xeon).", "r²SCAN+rVV10 force constants by finite differences in our DFT code (6 atoms): 186 s on 8 vCPUs (Intel Xeon)."]}